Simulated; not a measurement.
{"formula": "Mg6Pd3Ga", "space_group": "Cmc2_1", "property": "Bader charges", "method": {"name": "r²SCAN, with Bader's analysis of the density", "program": "our DFT code", "known_error": "In our tests on over 100 crystals, our DFT code's and VASP's mean charges of an element differed by 0.01 e in the median, and by about 0.3 e at most, in perchlorates, where our DFT code's match a calculation with all the electrons."}, "notes": ["Sites are numbered by element in the order of the structure's list, and are given only where an element's atoms differ by 0.05 e or more.", "A Bader charge is not an oxidation state: in a salt it's usually smaller, and in an alloy it also counts how the atoms share the space.", "Our own script averages the atoms' charges, and gives any maximum of the density on a bond between two like atoms of a non-metal or metalloid to those atoms.", "Electrons between the atoms, as in an electride, count as an atom's unless the density has a maximum there."], "values": {"mean_charges_e": {"Mg": 1.48, "Pd": -2.41, "Ga": -1.67}, "charges_of_unlike_sites_e": {"Mg1": 1.55, "Mg2": 1.55, "Mg3": 1.53, "Mg4": 1.37, "Pd1": -2.35, "Pd2": -2.44}, "mean_basin_volumes_Å3": {"Mg": 7.1, "Pd": 34.9, "Ga": 31.6}}, "structure": {"cell": {"a": 10.639, "b": 10.337, "c": 6.518}, "sites": [["Mg", "4a", 0, 0.1479, 0], ["Mg", "4a", 0, 0.1568, 0.4952], ["Mg", "8b", 0.1632, 0.4925, 0.4978], ["Mg", "8b", 0.2441, 0.254, 0.2432], ["Pd", "4a", 0, 0.3687, 0.2309], ["Pd", "8b", 0.1417, 0.0015, 0.2481], ["Ga", "4a", 0, 0.3649, 0.7644]], "relaxed_in": "r²SCAN", "starting_structure": "a calculated one from the Alexandria database"}, "ground_state": {"method": "r²SCAN", "program": "our DFT code", "energy_above_hull_meV_per_atom": 62, "magnetic_order": "none"}, "run_times": {"this_property": ["Our DFT code, r²SCAN single point with Bader charges (20 atoms, 250 k-points): 21 s on 16 vCPUs (AMD EPYC)."]}}